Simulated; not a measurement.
{"formula": "HfZr2Ni4Sb4", "space_group": "I-42m", "property": "relaxed structure and formation energy", "method": {"name": "r²SCAN", "program": "dft", "known_error": "On compounds other than oxides and halides in our tests, it missed measured formation enthalpies by 0.06 eV per atom and volumes by 1.6% on average. Its competing phases and elements may have used one too. Put on one zero, their energies agreed within 0.13 meV per atom in nine of ten, but about one magnetic run in fifty ended in another state."}, "notes": ["A learned potential took the relaxation's first steps, and DFT finished it. No distortion of lower symmetry was looked for, except any that an order of spins or orbitals brings, so the crystal may be unstable against one.", "The values with spin–orbit coupling rest on a further run, with no atom moved. All the others leave it out.", "The hull is built from a list of measured and predicted phases of these elements, in the same method. Most of those were relaxed by a learned potential and then loosely by DFT, which in a few left the potential's cell as it was.", "In our tests the cohesive energies of 22 transition metals missed by 0.4 eV per atom on average, and a compound carries its elements' errors in proportion.", "A label such as Sb1 counts that element's sites, in the structure's order.", "Our list of phases has no other structure of this formula, so none was compared."], "caution": "Some of these results are doubtful; see the notes after them.", "values": {"formation_energy_eV_per_atom": -0.71, "energy_above_hull_meV_per_atom": 1, "cohesive_energy_eV_per_atom": 4.94, "band_gap_eV": 0.77, "gap_is_direct": false, "least_direct_gap_eV": 1.12, "density_g_per_cm3": 8.17, "volume_Å3_per_atom": 20.01, "magnetic_order": "none", "formation_energy_with_spin_orbit_eV_per_atom": -0.708, "band_gap_with_spin_orbit_eV": 0.76, "least_direct_gap_with_spin_orbit_eV": 1.1, "dimensions_of_bonding": 3, "is_polar": false, "nearest_neighbours_Å": {"Hf–Ni": 2.56, "Ni–Sb": 2.59, "Zr–Ni": 2.59}, "neighbours": {"Hf": "4 Ni at 2.56 Å and 6 Sb (4 at 3.03 and 2 at 3.15 Å)", "Zr": "4 Ni at 2.59 Å and 6 Sb (2 at 3.00 and 4 at 3.03 Å)", "Ni": "1 Hf at 2.56 Å, 4 Sb (1 at 2.59, 1 at 2.60 and 2 at 2.64 Å) and 2 Zr at 2.59 Å", "Sb1": "4 Ni at 2.64 Å, 2 Zr at 3.00 Å and 2 Hf at 3.03 Å", "Sb2": "4 Ni (2 at 2.59 and 2 at 2.60 Å), 4 Zr at 3.03 Å and 1 Hf at 3.15 Å"}, "lowest_mixture_of_other_formulas": [{"formula": "Zr3Ni4Sb4", "space_group": "I-42m", "share_of_atoms": 0.667, "formation_energy_eV_per_atom": -0.731, "structure_is_from": "OQMD"}, {"formula": "Hf3Ni4Sb4", "space_group": "I-42m", "share_of_atoms": 0.333, "formation_energy_eV_per_atom": -0.67, "structure_is_from": "OQMD"}], "energy_above_that_mixture_meV_per_atom": 1}, "structure": {"cell": {"a": 6.059, "c": 11.991}, "sites": [["Hf", "2a", 0, 0, 0], ["Zr", "4d", 0, 0.5, 0.25], ["Ni", "8i", 0.239, 0.239, 0.1283], ["Sb", "4c", 0, 0.5, 0], ["Sb", "4e", 0, 0, 0.2624]], "relaxed_in": "r²SCAN", "before_relaxation": {"source": "a calculated one from the Open Quantum Materials Database", "space_group": "I-42m", "cell": {"a": 6.091, "c": 12.076}, "sites": [["Hf", "2a", 0, 0, 0], ["Zr", "4d", 0, 0.5, 0.25], ["Ni", "8i", 0.2393, 0.2393, 0.1275], ["Sb", "4c", 0, 0.5, 0], ["Sb", "4e", 0, 0, 0.2624]]}}, "notes_on_the_results": {"notes": ["The formation energy is relative to hcp Hf, ω-Zr (lower in r²SCAN than its usual form), ferromagnetic fcc Ni and rhombohedral Sb.", "The relaxed crystal is itself among the listed phases, one from OQMD.", "No moments survive from a start with parallel spins.", "The band gap is indirect, from the zone-boundary point k = (0.5, 0.5, 0) to a point near k = (0.07, 0, 1). The least direct gap lies at a point near k = (0.34, 0, 1). Here k is in the reciprocal axes of the conventional cell.", "Without spin–orbit coupling, a narrow gap in r²SCAN of a compound of Sb, Te, Hg or Tl can be too wide as well as too narrow."]}, "run_times": {"relaxation_and_ground_state": ["The learned potential PET-OMat, first guess at the structure, which DFT may not use (11 atoms): 7 s on 4 vCPUs (AMD EPYC).", "r²SCAN single point, 4 runs (11 atoms): from 10 s (75 k-points) to 25 s (75 k-points, spin-polarised) on 4 vCPUs (AMD EPYC), summing to 79 s.", "r²SCAN relaxation (11 atoms, 5×5×5 k-mesh, 5 steps): 27 s on 4 vCPUs (AMD EPYC).", "r²SCAN single point with band energies, 3 runs (11 atoms, 5×5×5 k-mesh): from 22 s (bands at 37 k-points) to 27 s (bands at 71 k-points) on 4 vCPUs (AMD EPYC), summing to 74 s.", "r²SCAN+SOC single point with band energies (11 atoms, 75 k-points, bands at 11 k-points): 23 s on 16 vCPUs (AMD EPYC).", "Together these used 19 vCPU-minutes."]}}